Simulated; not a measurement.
{"formula": "CsH2F", "space_group": "Pmmn", "property": "refractive index and optical absorption", "method": {"name": "r²SCAN+rVV10 by independent particles, moved to HSE06's gap, without excitons, local fields, phonons or spin–orbit coupling", "program": "dft", "known_error": "In our tests on 54 crystals with direct gaps over 1.2 eV, it missed the refractive index measured below the gap by 3% on average, while Abbe numbers were about a quarter too high, and absorption near the edge was often only half the measured."}, "notes": ["Local fields would lower the index and the absorption most for light polarised perpendicular to its layers. In our tests on four layered semiconductors, that index less the one within the layers was 0.2 to 0.6 too high, so a large birefringence may be half the real one, and a small one many times too small or of the wrong sign.", "The onsets rest on HSE06's gap, which is too narrow in such halides, and leave out excitons, which lower a real edge and so take back part of that error. In our tests on five, that gap lay from 1.5 eV under the measured edge of absorption to 0.3 above it.", "Coordinates of k are in the reciprocal axes of the conventional cell.", "The remaining notes are on the crystal's structure and ground state.", "The gap in r²SCAN+rVV10 is typically 20 to 30% too narrow, by our tests."], "structure": {"origin_choice": 2, "cell": {"a": 4.094, "b": 4.217, "c": 8.407}, "sites": [["Cs", "2a", 0.25, 0.25, 0.1764], ["H", "4f", 0.659, 0.25, 0.5273], ["F", "2a", 0.25, 0.25, 0.8306]], "relaxed_in": "r²SCAN+rVV10", "starting_structure": "a calculated one from the Open Quantum Materials Database"}, "values": {"refractive_index_at_long_wavelengths": 1.47, "electronic_permittivity": 2.16, "refractive_index_at_589_nm": 1.48, "refractive_index_at_589_nm_by_polarisation": {"along a": 1.5, "along b": 1.47, "along c": 1.48}, "birefringence_at_long_wavelengths": 0.029, "birefringence_at_589_nm": 0.03, "abbe_number": 72, "onset_of_direct_absorption_at_1_per_μm_eV": 6.83, "onset_above_band_gap_eV": 0.17, "onset_of_direct_absorption_at_10_per_μm_eV": 8.04, "direct_absorption_at_589_nm_per_μm": 0, "efficiency_of_an_ideal_solar_cell_0.5_μm_thick_by_direct_absorption_percent": 0.0}, "ground_state": {"method": "r²SCAN+rVV10", "program": "dft", "energy_above_hull_meV_per_atom": 35, "magnetic_order": "none"}, "notes_on_the_results": {"notes": ["Every transition is moved up by 1.28 eV, which makes the least direct gap 6.66 eV, as in HSE06. That is also its band gap.", "The transition across r²SCAN+rVV10's least direct gap, at the zone-boundary point k = (0.5, 0.5, 0), is weak: its Kane energy 2|p|²/m is 0.14 eV, as a mean over polarisations (0.23 along a, 0.19 along b and 0.00 along c). Several states lie at each end, and the Kane energy is summed over those at one end. The first transition at that point whose mean Kane energy is 1 eV or more lies 0.55 eV higher.", "Some polarisation reaches 1 per μm at 6.77 eV, and at 7.19 eV all of them do, a spread of 0.42 eV. By axis, it is first reached at 6.77 eV along a, 6.78 eV along b and 7.19 eV along c.", "Up to 14 eV, the mean ε₂, smoothed by 0.1 eV, has peaks of 0.79 at 9.3 eV and 2.0 at 11.8 eV."]}, "run_times": {"this_property": ["HSE06 single point with band energies (8 atoms, 75 k-points, bands at 3 k-points): 10 s on 16 vCPUs (Intel Xeon).", "r²SCAN+rVV10 single point with independent-particle optics (8 atoms, 144 k-points, 72-point k-mesh for the optics, 48 bands, k·p interpolation between the k-points): 50 s on 4 vCPUs (Intel Xeon).", "r²SCAN+rVV10 single point with independent-particle optics (8 atoms, 144 k-points, 1 k-point for the optics, 18 empty bands): 18 s on 4 vCPUs (Intel Xeon).", "Together these used 7.2 vCPU-minutes."]}}